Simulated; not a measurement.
{"subject": "SnO₂ with W on 2.08% of the Sn sites (5.7×10²⁰ cm⁻³)", "series": ["Dopants on 2.08% of the Sn sites of SnO₂ (5.7×10²⁰ cm⁻³)", "W on Sn in SnO₂"], "host": {"name": "SnO₂", "space_group": "P4_2/mnm", "conventional_vectors_ang": {"a": [4.759, 0.0, 0.0], "b": [0.0, 4.759, 0.0], "c": [0.0, 0.0, 3.201]}, "about": "Its lattice was relaxed beforehand in our DFT code, with r²SCAN.", "conduction_edge_at": "Γ", "valence_edge_at": "Γ"}, "cell": {"about": "One neutral dopant in a periodic cell with the undoped lattice, so the dopants form an ordered array, all of them substitutional, with no pairs, clusters or compensating defects. It doesn't show whether so much can be dissolved, or how much of it would be active in a real sample. In particular, one neutral dopant can't form a negative DX centre by taking another's electron.", "formula": "Sn47O96W", "nearest_dopants_apart_ang": 13.5, "vectors_ang": [[-9.519, 9.519, 0.0], [-9.519, -9.519, 0.0], [9.519, 0.0, 9.603]]}, "structure": {"method": "r²SCAN in VASP 6.6.1 (our patched build), on a k-mesh of 3×3×3, through Γ, with our own optimiser. PBEsol first relaxed 6 starts with no symmetry in a cell of 72 atoms: the dopant on its site, with its neighbours moved out or in, with a bond broken in either of two ways, and shaken. r²SCAN then relaxed the lowest few there, each with the symmetry that it nearly had, and the best once more with no symmetry and a bond stretched. That search was repeated in a cell of 48 atoms, where free electrons cost more, and its best form, if new, was tried too. The lowest, and up to five others that might be lower at this concentration, were then relaxed in this cell. A form with less symmetry is taken only if it's lower by about 0.03 eV. In r²SCAN, a dopant whose valence differs from the replaced atom's began with a moment, and unless one is given lost it, or was lower without it. A hybrid's own relaxation, which wasn't run, might trap a carrier that this leaves free.", "known_error": "The search can miss a lower form for a dopant with two or more spare electrons. ", "site": "Sn site, beside 6 O", "point_group": "mmm", "keeps_the_site's_symmetry": true, "dopant's_move_ang": 0.0, "bonds_ang": ["O 1.953", "O 1.953", "O 1.994", "O 1.994", "O 1.994", "O 1.994"], "moment_bohr_magnetons": 1.0, "the_replaced_atom's_bonds_ang": ["O 2.058", "O 2.058", "O 2.067", "O 2.067", "O 2.067", "O 2.067"], "atoms_near_the_dopant_ang": ["W 0.000 0.000 0.000", "O 1.381 1.381 0.000", "O -1.381 -1.381 0.000", "O 0.893 -0.893 1.543", "O -0.893 0.893 -1.543", "O -0.893 0.893 1.543", "O 0.893 -0.893 -1.543", "Sn 0.000 0.000 3.225", "Sn 0.000 0.000 -3.225", "O -3.296 1.448 0.000", "O -1.448 3.296 0.000", "O 1.448 -3.296 0.000", "O 3.296 -1.448 0.000", "Sn -2.382 2.382 -1.595", "Sn -2.382 2.382 1.595", "Sn 2.382 -2.382 -1.595", "Sn 2.382 -2.382 1.595", "Sn 2.385 2.385 1.615", "Sn -2.385 -2.385 1.615", "Sn -2.385 -2.385 -1.615", "Sn 2.385 2.385 -1.615", "O 1.451 1.451 3.197", "O -1.451 -1.451 3.197", "O -1.451 -1.451 -3.197", "O 1.451 1.451 -3.197"]}, "lattice_strain": {"method": "r²SCAN in VASP 6.6.1 (our patched build): the doped cell's stress, less the undoped cell's and corrected for the plane waves' cutoff and the forces left on its atoms, over the host's stiffness. This is the strain that would free the cell, to first order, averaged over the dopant's orientations. It includes the free carriers' own effect. The bands below are at the undoped lattice, and the gap's further change is the undoped host's under this strain, in r²SCAN.", "known_error": "Against measured lattices, for 17 dopants in Si, Ge, diamond, GaAs, GaSb and two oxides, the median error in the strain over the dopants' density was 0.25 Å³, or 9%, with every sign right, which passed our check. In those oxides, Nb's in SrTiO₃ was 1% too large, and Sn's in In₂O₃ 37% too small. It has no layered host.", "mean_linear_strain_percent": 0.087, "by_axis_percent": {"across c": 0.03, "along c": 0.201}, "linear_strain_over_the_dopants'_density_ang3": 1.51, "gap's_further_change_eV": -0.035}, "bands": {"method": "Each method is a self-consistent run in VASP 6.6.1 (our patched build) on the structure above, with a Gaussian smearing of 0.08 eV and no spin–orbit coupling. Our own script unfolds its orbitals by projecting them on the host's Bloch states. A doped cell's band edge is where most of the weight of the host's edge state has gone, so the dopant's own states may lie in the gap beyond it. Where the dopant splits degenerate states, an edge or valley is the mean of those that fold onto one k-point of the cell. Changes are from the same cell with no dopant, and an edge's own shift is against the mean potential at the cores of the host's atoms beyond the dopant's neighbours. A share on an atom is that of the weight within all the atoms' spheres. Carriers count as free where over half of their orbital (or 35%, if that gives a whole number of them) lies on the host's few states nearest the edge, or nearly all on its nearest dozen, and the edge itself holds some. Two filled orbitals that share one such state evenly count as one. The plane waves reach 430 eV, with the PAW files O_GW, Sn_d and W_sv. The undoped host's Fermi surface for that many carriers comes from fine k-meshes of its primitive cell, in the same method, at 0 K, and gives the rigid bands' values. The unfolded band's shift and slope at one pair of k-points then give the values with the dopant, and those with the same carriers in a uniform background in its place. Those points lie away from the array's Bragg planes, on HSE06's surface for the nearest of 0.5, 1, 2 or 3 carriers in the cell. An ordered array also slows an orbital just by mixing in the host's states that it folds nearby, as a random alloy wouldn't. So the slope is divided by that which the same mixture of up to 14 of the nearest would have in the rigid bands. The Fermi level and the edges keep the array's repulsion between those states, except among nearly level ones, whose mean is taken. The optical mass is ne²/ε₀ωp², with ωp unscreened, so a measured plasma edge lies lower by about √ε∞. It has no enhancement by phonons. None of these functionals has the carriers' dynamical screening, which narrows a real doped crystal's gap, and only the hybrid has part of their exchange. The absorption edge is the lowest vertical transition that the carriers don't block, whether or not it's allowed, with no excitons or band tails. The band that holds no carriers is taken to shift as its edge does. The array folds host states near the conduction edge onto each other, and the dopant's self-consistent potential mixes them. The scattering potential is the root-mean-square matrix element between those that first become nearly level, about 1.07 eV from the edge and 0.57 Å⁻¹ apart, times the cell's volume. Where a second band is nearly level at the same wavevector, the mean includes the element with it too, which may be zero by symmetry. In the Born approximation the rate of scattering between them goes as its square. It isn't a mobility, and says nothing of scattering between other states. It's left out where the dopant mixes them strongly with further levels. Levels are from the doped cell's valence edge, and their ranges are over the k-points that were run. The dopant's own are the states with over a quarter of their weight on it, within the energies that were looked at.", "known_error": "The masses missed our check against measured plasma energies: for 10 pairs of host and dopant, HSE06's median error was 32%, and the meta-GGAs' 19 to 34%. In HSE06, Mo in In₂O₃ got no mass, and counts as a miss. P in Ge was within 1%, Sn in In₂O₃ about 10% too light, C in GaAs 45% too heavy, and Nb in SrTiO₃ 65% too light. Two labs' masses for Al in ZnO themselves differ by a factor of 1.8. The rise of the absorption edge, or of the Fermi level over the valence edge, missed our check: for 10 donors in oxides and GaN, HSE06's was always above the measured one, by a median of 0.24 eV, or 82%, and the meta-GGAs' by 0.23 to 0.29 eV. It had the right order in 39 of the 41 pairs of one lab's samples that differ by over 0.05 eV. The gap's narrowing by carriers missed our check: for Si in β-Ga₂O₃ and Zn in GaAs, HSE06 gave only about 12% of that inferred from measurements, and the meta-GGAs about 5%. Which of a dopant's carriers are bound, and its own levels, weren't checked against measurements, and one dopant in a cell can't be a mixture of charge states. Mo on 6.25% of In₂O₃'s In sites has no free electrons here in HSE06, though measured Mo-doped films have 2 to 5×10²⁰ cm⁻³. In our tests on F in ZnO and Al in Si, a cutoff of 620 eV with finer grids moved the meta-GGAs' change of gap, Fermi level and mass by at most 1%. For Al in 54 atoms of Si, a finer k-mesh moved HSE06's by 3%, 1% and under 1%. The array's shape matters. For 147 dopants in two shapes of cell, scaled to one concentration, r²SCAN's change of gap differed by a median of 0.012 eV (28% of it), and for one in ten by over 0.04 eV, or more than its own size. Between two shapes of cell, for 120 donors and acceptors in r²SCAN, the dopant's effect on the Fermi level differed by a median of 0.006 eV (2% of its depth), and for one in ten by over 0.04 eV (9%). Its effect on the mass differed by under 4% of the mass for nine in ten. ", "r²SCAN, a meta-GGA": {"k_mesh": "3×3×3, through Γ", "spin": "It was started with a moment, and the array's moments are all parallel. An edge's level is the two spins' mean.", "outcome": "Each dopant gives 1 free electron to the host's conduction band, or 5.7×10²⁰ cm⁻³.", "moment_bohr_magnetons": {"cell": 1.0, "in_the_dopant's_sphere": 0.77, "in_its_neighbours'": -0.04}, "undoped_gap_eV": 1.787, "gap_change_eV": 0.06, "conduction_edge": {"shift_eV": 0.037, "weight_kept_percent": 93, "on_the_dopant_percent": 2.4, "minority_spin_over_majority_eV": -0.014}, "valence_edge": {"shift_eV": -0.023, "weight_kept_percent": 98, "on_the_dopant_percent": 0.0, "minority_spin_over_majority_eV": 0.0}, "free_electrons": {"with_the_dopant": {"fermi_level_above_the_conduction_edge_eV": 0.867, "fermi_level_above_the_valence_edge_eV": 2.714, "absorption_edge's_rise_eV": 1.053, "optical_mass_in_electron_masses": 0.351, "unscreened_plasma_energy_eV": 1.5}, "undoped_in_a_uniform_background": {"gap_change_eV": -0.003, "fermi_level_above_the_conduction_edge_eV": 0.9, "absorption_edge's_rise_eV": 1.024, "optical_mass_in_electron_masses": 0.343, "unscreened_plasma_energy_eV": 1.52}, "undoped_with_rigid_bands": {"fermi_level_above_the_conduction_edge_eV": 0.899, "absorption_edge's_rise_eV": 1.025, "optical_mass_in_electron_masses": 0.344, "optical_mass_by_axis": {"across c": 0.369, "along c": 0.303}, "unscreened_plasma_energy_eV": 1.52, "states_at_the_fermi_level_per_eV_cm3": 1.2e+21}, "rigid_bands'_change_with_spin_orbit_coupling": {"fermi_level's_depth_eV": -0.001, "optical_mass_percent": 0}}, "band_at_the_fermi_surface": {"slope_over_the_undoped_band's": 0.98, "with_only_the_seven_nearest_put_down_to_the_array": 0.98, "with_the_array's_own_slowing": 0.97, "weight_kept_percent": 98, "on_the_dopant_percent": 0.3, "on_the_replaced_atom_when_undoped_percent": 1.1}, "scattering_potential_for_electrons_eV_ang3": 37.0, "impurity_bands_in_the_gap": [{"spin": "majority", "mean_eV": 1.52, "range_eV": [1.52, 1.53], "filled_percent": 100, "on_the_dopant_percent": 70, "on_its_neighbours_percent": 8, "can_hold_electrons": 1}], "dopant's_own_levels": [{"shell": "d", "lies": "in the gap", "spin": "majority", "mean_eV": 1.52, "range_eV": [1.52, 1.53], "filled_percent": 100, "on_the_dopant_percent": 70}, {"shell": "d", "lies": "in the conduction band", "spin": "majority", "mean_eV": 3.21, "range_eV": [3.05, 3.4], "filled_percent": 0, "on_the_dopant_percent": 62}, {"shell": "d", "lies": "in the conduction band", "spin": "minority", "mean_eV": 3.51, "range_eV": [3.21, 3.83], "filled_percent": 0, "on_the_dopant_percent": 60}], "energies_looked_at_eV": [-1.2, 5.3]}, "TASK, a meta-GGA made for band gaps": {"k_mesh": "3×3×3, through Γ", "spin": "It was started with a moment, and the array's moments are all parallel. An edge's level is the two spins' mean.", "outcome": "States that aren't host-like lie at the Fermi level and pin it, so each dopant gives about 0.79 free electrons to the host's conduction band, or 4.5×10²⁰ cm⁻³. That is our estimate of what the band holds once it has one Fermi level with those states, whose own levels are held fixed. The run's coarse k-mesh counts 0.93. It's more sensitive still to the dopant's bonds, which are r²SCAN's in every method. ", "moment_bohr_magnetons": {"cell": 1.08, "in_the_dopant's_sphere": 0.94, "in_its_neighbours'": -0.16}, "undoped_gap_eV": 2.654, "gap_change_eV": 0.05, "conduction_edge": {"shift_eV": 0.028, "weight_kept_percent": 98, "on_the_dopant_percent": 0.6, "minority_spin_over_majority_eV": 0.005}, "valence_edge": {"shift_eV": -0.023, "weight_kept_percent": 98, "on_the_dopant_percent": 0.0, "minority_spin_over_majority_eV": -0.002}, "free_electrons": {"with_the_dopant": {"fermi_level_above_the_conduction_edge_eV": 0.702, "fermi_level_above_the_valence_edge_eV": 3.406, "absorption_edge's_rise_eV": 0.862, "optical_mass_in_electron_masses": 0.353, "unscreened_plasma_energy_eV": 1.33}, "undoped_with_rigid_bands": {"fermi_level_above_the_conduction_edge_eV": 0.723, "absorption_edge's_rise_eV": 0.832, "optical_mass_in_electron_masses": 0.344, "optical_mass_by_axis": {"across c": 0.368, "along c": 0.304}, "unscreened_plasma_energy_eV": 1.35, "states_at_the_fermi_level_per_eV_cm3": 1.1e+21}}, "conduction_band_at_the_level_that_one_electron_for_each_dopant_would_reach": {"slope_over_the_undoped_band's": 0.97, "with_only_the_seven_nearest_put_down_to_the_array": 0.97, "with_the_array's_own_slowing": 0.97, "weight_kept_percent": 92, "on_the_dopant_percent": 2.4, "mostly_in_its_shell": "d", "on_the_replaced_atom_when_undoped_percent": 1.2}, "scattering_potential_for_electrons_eV_ang3": 72.0, "impurity_bands_in_the_gap": [{"spin": "majority", "mean_eV": 1.77, "range_eV": [1.76, 1.77], "filled_percent": 100, "on_the_dopant_percent": 71, "on_its_neighbours_percent": 9, "can_hold_electrons": 1}], "dopant's_own_levels": [{"shell": "d", "lies": "in the gap", "spin": "majority", "mean_eV": 1.77, "range_eV": [1.77, 1.77], "filled_percent": 100, "on_the_dopant_percent": 71}, {"shell": "d", "lies": "in the conduction band", "spin": "majority", "mean_eV": 3.42, "range_eV": [3.42, 3.43], "filled_percent": 7, "on_the_dopant_percent": 70}, {"shell": "d", "lies": "in the conduction band", "spin": "majority", "mean_eV": 3.57, "range_eV": [3.42, 3.66], "filled_percent": 2, "on_the_dopant_percent": 73}, {"shell": "d", "lies": "in the conduction band", "spin": "minority", "mean_eV": 4.24, "range_eV": [4.12, 4.36], "filled_percent": 0, "on_the_dopant_percent": 58}, {"shell": "d", "lies": "in the conduction band", "spin": "minority", "mean_eV": 4.64, "range_eV": [4.62, 4.67], "filled_percent": 0, "on_the_dopant_percent": 75}], "energies_looked_at_eV": [-1.2, 6.2]}, "LAK, a meta-GGA made for gaps and bonding": {"k_mesh": "3×3×3, through Γ", "spin": "It was started with a moment, and the array's moments are all parallel. An edge's level is the two spins' mean.", "outcome": "Each dopant gives 1 free electron to the host's conduction band, or 5.7×10²⁰ cm⁻³.", "moment_bohr_magnetons": {"cell": 1.0, "in_the_dopant's_sphere": 0.8, "in_its_neighbours'": -0.05}, "undoped_gap_eV": 2.185, "gap_change_eV": 0.052, "conduction_edge": {"shift_eV": 0.03, "weight_kept_percent": 98, "on_the_dopant_percent": 0.8, "minority_spin_over_majority_eV": -0.004}, "valence_edge": {"shift_eV": -0.022, "weight_kept_percent": 98, "on_the_dopant_percent": 0.0, "minority_spin_over_majority_eV": 0.0}, "free_electrons": {"with_the_dopant": {"fermi_level_above_the_conduction_edge_eV": 0.837, "fermi_level_above_the_valence_edge_eV": 3.074, "absorption_edge's_rise_eV": 1.016, "optical_mass_in_electron_masses": 0.357, "unscreened_plasma_energy_eV": 1.49}, "undoped_in_a_uniform_background": {"gap_change_eV": -0.001, "fermi_level_above_the_conduction_edge_eV": 0.862, "absorption_edge's_rise_eV": 0.989, "optical_mass_in_electron_masses": 0.35, "unscreened_plasma_energy_eV": 1.5}, "undoped_with_rigid_bands": {"fermi_level_above_the_conduction_edge_eV": 0.861, "absorption_edge's_rise_eV": 0.988, "optical_mass_in_electron_masses": 0.35, "optical_mass_by_axis": {"across c": 0.376, "along c": 0.308}, "unscreened_plasma_energy_eV": 1.5, "states_at_the_fermi_level_per_eV_cm3": 1.2e+21}}, "band_at_the_fermi_surface": {"slope_over_the_undoped_band's": 0.98, "with_only_the_seven_nearest_put_down_to_the_array": 0.98, "with_the_array's_own_slowing": 0.97, "weight_kept_percent": 98, "on_the_dopant_percent": 0.3, "on_the_replaced_atom_when_undoped_percent": 1.2}, "impurity_bands_in_the_gap": [{"spin": "majority", "mean_eV": 1.42, "range_eV": [1.41, 1.42], "filled_percent": 100, "on_the_dopant_percent": 70, "on_its_neighbours_percent": 10, "can_hold_electrons": 1}], "dopant's_own_levels": [{"shell": "d", "lies": "in the gap", "spin": "majority", "mean_eV": 1.42, "range_eV": [1.41, 1.42], "filled_percent": 100, "on_the_dopant_percent": 70}, {"shell": "d", "lies": "in the conduction band", "spin": "majority", "mean_eV": 3.24, "range_eV": [3.24, 3.26], "filled_percent": 0, "on_the_dopant_percent": 66}, {"shell": "d", "lies": "in the conduction band", "spin": "majority", "mean_eV": 3.39, "range_eV": [3.24, 3.47], "filled_percent": 0, "on_the_dopant_percent": 71}, {"shell": "d", "lies": "in the conduction band", "spin": "minority", "mean_eV": 3.84, "range_eV": [3.65, 4.02], "filled_percent": 0, "on_the_dopant_percent": 64}], "energies_looked_at_eV": [-1.2, 5.7]}, "no_result": {"HSE06": "It wasn't run in this cell."}, "agreement": "The methods disagree on the number of free carriers. At the undoped lattice the gap widens in r²SCAN, TASK and LAK. Against the rigid bands', the optical mass changes by no more than 8% in r²SCAN, TASK and LAK."}, "run_times": ["PBEsol relaxation of a doped cell in VASP, 6 runs (72 atoms): 305 to 643 s each on 16 vCPUs (AMD EPYC, Intel Xeon).", "r²SCAN relaxation of a doped cell in VASP, 11 runs (48 to 144 atoms): 775 to 14,065 s each on 32 vCPUs (AMD EPYC, Intel Xeon).", "PBEsol relaxation of a doped cell in VASP, 6 runs (48 atoms): 362 to 639 s each on 8 vCPUs (AMD EPYC).", "r²SCAN bands of the doped cell in VASP (144 atoms): 5,352 s on 32 vCPUs (AMD EPYC).", "r²SCAN bands of the undoped cell in VASP (144 atoms): 1,412 s on 32 vCPUs (AMD EPYC).", "r²SCAN bands of the undoped cell with carriers in a uniform background in VASP (144 atoms): 1,826 s on 32 vCPUs (AMD EPYC).", "TASK bands of the doped cell in VASP (144 atoms): 4,471 s on 32 vCPUs (Intel Xeon).", "TASK bands of the undoped cell in VASP (144 atoms): 2,735 s on 32 vCPUs (Intel Xeon).", "TASK bands of the undoped cell with carriers in a uniform background in VASP (144 atoms): 1,745 s on 32 vCPUs (AMD EPYC).", "LAK bands of the doped cell in VASP (144 atoms): 4,768 s on 32 vCPUs (AMD EPYC).", "LAK bands of the undoped cell in VASP (144 atoms): 1,776 s on 32 vCPUs (Intel Xeon).", "LAK bands of the undoped cell with carriers in a uniform background in VASP (144 atoms): 1,556 s on 32 vCPUs (AMD EPYC).", "r²SCAN stress of the doped cell in VASP (144 atoms): 7,077 s on 32 vCPUs (AMD EPYC).", "r²SCAN stress of the undoped cell in VASP (144 atoms): 2,495 s on 32 vCPUs (Intel Xeon)."]}